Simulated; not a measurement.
{"formula": "Rb2LiVO4", "space_group": "Cmc2_1", "property": "large polarons", "method": {"name": "r²SCAN, by Fröhlich's model and Feynman's solution of it, from the band masses, the Born charges and the vibrations at Γ", "program": "dft", "known_error": "In our tests on six simple semiconductors and halides, the electrons' coupling lay within 20% of the value that follows from measurements in five (listed by Devreese, arXiv:cond-mat/0004497) and was half of it in CuCl (whose measured phonon we took from memory), and holes, edges of d or f bands and compounds of Pb, Bi or Po weren't tested."}, "notes": ["Masses are in electron masses, at the polar phonons' energy from each band edge, and α is the Fröhlich coupling. The model leaves out short-range forces, which can trap a carrier whatever its α.", "Here k is in the reciprocal vectors of the cell that is given.", "The remaining notes are on the crystal's structure and ground state.", "In a chromate or an alkali metal's vanadate, the gap in r²SCAN can be too wide, as four were by 15 to 23% in our tests."], "caution": "Some of these results are doubtful; see the notes after them.", "structure": {"cell": {"a": 5.859, "b": 11.684, "c": 7.878}, "sites": [["Rb", "4a", 0, 0.062, 0], ["Rb", "4a", 0, 0.3952, 0.1402], ["Li", "4a", 0, 0.2012, 0.4188], ["V", "4a", 0, 0.3091, 0.7008], ["O", "4a", 0, 0.1638, 0.6674], ["O", "4a", 0, 0.3656, 0.5002], ["O", "8b", 0.2385, 0.3535, 0.8074]], "relaxed_in": "r²SCAN", "starting_structure": "a measured one from the Crystallography Open Database"}, "values": {"electron_frohlich_coupling": null, "electron_polaron_binding_meV": null, "electron_polaron_mass_m_e": null, "hole_frohlich_coupling": null, "hole_polaron_binding_meV": null, "hole_polaron_mass_m_e": null, "mean_longitudinal_polar_phonon_meV": 35}, "ground_state": {"method": "r²SCAN", "program": "dft", "energy_above_hull_meV_per_atom": 0, "magnetic_order": "none"}, "notes_on_the_results": {"notes": ["ε∞ is 2.77 and ε₀ is 7.39, and 1/ε∞ − 1/ε₀, as a mean over directions, is 0.226. The longitudinal polar modes that screen most lie between 18 and 112 meV. One mean stands for them only roughly.", "Electrons, at the zone-boundary point k = (0.5, 0.5, 0): the conductivity mass is 4.8, and α uses ⟨√m⟩² = 6.1. Summed over the polar modes, α is 12.12, and with a mean phonon of 35 meV the length √(ħ/2mω) is 4.3 Å. The polaron is bound by 637 meV, and its mass is 1600. By direction and band, the masses run from about 3.6 to 17 or more, so one mass stands for them only roughly. The polaron's binding and mass are unsure, since so strongly coupled a carrier may well trap itself and hop, which a large polaron's model doesn't describe. None of these numbers for the electrons counts as a value, since in r²SCAN another valley at the zone-boundary point k = (0, 1, 0), or a flat stretch of the band, lies within 0.05 eV of their edge, and the model leaves that out.", "Holes, at the zone-boundary point k = (0, 1, 0): the conductivity mass is 3.6, and α uses ⟨√m⟩² = 4.2. Summed over the polar modes, α is 10.10, and with a mean phonon of 34 meV the length √(ħ/2mω) is 5.1 Å. The polaron is bound by 472 meV, and its mass is 1000. With the band's anisotropy, the coupling is taken to add to the polaron's mass as α = 11.94 would in a round band. By direction and band, the masses run from about 2.1 to 15 or more, so one mass stands for them only roughly. The polaron's binding and mass are unsure, since so strongly coupled a carrier may well trap itself and hop, which a large polaron's model doesn't describe. None of these numbers for the holes counts as a value, since in r²SCAN another valley at a point near k = (0, 0, 0.35), or a flat stretch of the band, lies within 0.05 eV of their edge, and the model leaves that out."]}, "run_times": {"this_property": ["r²SCAN DFPT Γ-point phonons, permittivity and Born charges with their ground state (16 atoms, 45 k-points, further k-points of its own for the field's response): 37 s on 16 vCPUs (AMD EPYC).", "r²SCAN single point with band energies, 2 runs (16 atoms, 45 k-points): 10 s (bands at 91 k-points) and 11 s (bands at 56 k-points) on 16 vCPUs (AMD EPYC).", "r²SCAN single point with band energies, 6 runs (16 atoms, 45 k-points): from 8 s (bands at 4 k-points) to 19 s (bands at 8 k-points) on 4 vCPUs (AMD EPYC), summing to 91 s.", "Together these used 22 vCPU-minutes."]}}